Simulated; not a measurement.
{"material": "amorphous B₇₈N₂₂ at 2.094 g/cm³", "family": "covalent amorphous films", "design": {"base": "B", "second": "N", "second_percent": 22, "third": null, "third_percent": 0, "fourth": null, "fourth_percent": 0, "packing": 72}, "nominal_atomic_percent": {"B": 78.0, "N": 22.0}, "method": "One cell of this glass, which learned potentials quenched from the melt and DFT then relaxed. One cell's values scatter about the glass's. Springs hindered gas molecules from forming while it was hot, and where there is Si they also hinder any O from bonding to C or H. The density is an input. So fast a quench leaves far more dangling bonds than a real film has, and the composition may really crystallise or unmix. VASP then calculated the cells in r²SCAN+rVV10 at one k-point, without spin. A cell counts as relaxed if no force is over 0.15 eV/Å. A learned potential proposes how the ions follow a strain or a field, and directions in which it slides are pinned. That can leave one cell's modulus a fifth too high. The moduli are Voigt's averages, an upper bound. Neighbours are counted within 0.4 Å of the sum of their covalent radii but not across four-membered rings, and their means are over the atoms other than hydrogen. The mean bond length averages each kind of bond's median, and leaves out bonds to hydrogen. The formation energy is from the elements' crystals and molecules, whose runs had their own cutoff and k-meshes, with no correction. The electrons' responses are plain r²SCAN's. The spectrum is of independent electrons on a finer mesh, with the empty bands raised by HSE06's shift. The index is at 633 nm, from ε∞ in a finite field, with that spectrum's dispersion. A defect's absorption can pull a cell's index below √ε∞.", "check_against_measurements": {"summary": "Against measurements on deposited films, at their measured densities, this method's mean error, and its root-mean-square error in a change, were: Young's modulus 15% high and 31% (9 cases, and 4 with no value); index 31% high and 76% (10 cases, and 7 with no value); dielectric constant κ 4% low and 23% (13 cases, and 1 with no value). Over amorphous materials of all sorts, they were 1% high and 2% for 50 bond lengths, and 1% high and 13% for 53 coordination numbers. The index did no better than predicting no change. No formation energy or thermal conductivity was compared.", "properties": {"Young's modulus": {"bar": "missed, with an error in a change of 31%, against a bar of 22% and 143% for predicting no change", "least_change_taken_as_resolved": "37%"}, "dielectric constant κ": {"bar": "missed, with an error in a change of 23%, against a bar of 15% and 40% for predicting no change", "least_change_taken_as_resolved": "27%"}, "mean bond length": {"bar": "missed, with an error in a change of 2.7% among films, against a bar of 2% and 22% for predicting no change", "least_change_taken_as_resolved": "4%"}, "mean coordination number": {"bar": "missed, with an error in a change of 13% (15% among films), against a bar of 10% and 69% for predicting no change", "least_change_taken_as_resolved": "17%"}}, "failed": {"refractive index": "an error in a change of 76%, against a bar of 3.5% and 18% for predicting no change"}}, "caution": "Some of these results are doubtful; see the notes after them.", "atoms_in_the_cell": {"B": 78, "N": 22}, "density_g_per_cm3": 2.094, "youngs_modulus_gpa": 218.813, "mean_coordination": 4.5, "mean_bond_length_angstrom": 1.682, "formation_energy_ev_per_atom": -0.23, "pressure_gpa": -0.881, "bulk_modulus_gpa": 135.237, "shear_modulus_gpa": 88.924, "hse06_gap_between_levels_at_gamma_ev": 0.671, "failures": ["It gave no response to a field. Its ε∞ was very uneven or far too large, as a level in the gap can make it, and is left out."], "structure_from_the_learned_potential": {"cubic_cell_side_angstrom": 9.701, "positions_angstrom": {"B": [[9.613, 5.26, 0.164], [4.019, 6.716, 5.394], [1.79, 1.461, 1.624], [2.023, 5.402, 1.529], [3.903, 1.673, 2.099], [9.281, 9.681, 2.904], [0.02, 1.232, 4.197], [8.084, 5.247, 4.668], [4.264, 3.023, 7.632], [8.614, 0.922, 1.411], [7.592, 5.414, 8.412], [5.698, 8.104, 8.835], [7.521, 0.315, 0.265], [4.087, 6.516, 0.513], [1.834, 3.917, 6.363], [4.215, 0.06, 3.0], [9.49, 6.63, 7.814], [1.414, 0.193, 8.355], [6.609, 1.882, 5.951], [9.082, 2.013, 7.353], [2.872, 2.097, 4.785], [7.975, 9.466, 8.32], [0.323, 1.956, 0.759], [6.579, 0.875, 8.657], [2.203, 1.609, 7.876], [5.982, 3.58, 7.729], [7.109, 8.384, 0.102], [2.517, 9.221, 3.671], [5.105, 2.811, 6.211], [9.527, 0.384, 7.686], [1.515, 2.14, 3.779], [3.176, 0.219, 8.821], [0.581, 0.306, 1.51], [5.659, 2.683, 4.456], [4.189, 3.187, 4.762], [0.491, 3.484, 1.838], [4.689, 0.279, 1.41], [5.815, 9.574, 0.266], [6.094, 6.246, 4.227], [6.838, 1.226, 4.292], [6.162, 6.717, 1.867], [1.965, 1.886, 6.229], [4.433, 2.437, 0.794], [1.822, 4.613, 3.823], [3.167, 1.116, 0.67], [6.061, 5.72, 6.539], [0.501, 5.848, 5.457], [0.586, 1.764, 8.687], [3.732, 1.843, 8.805], [3.366, 3.112, 6.171], [7.386, 2.25, 7.451], [1.941, 6.375, 9.02], [1.604, 0.2, 6.62], [1.293, 0.575, 3.088], [7.817, 7.518, 2.533], [0.048, 7.417, 3.981], [2.563, 9.015, 5.479], [3.969, 6.046, 2.949], [3.774, 0.28, 4.658], [7.835, 3.438, 0.309], [5.437, 0.279, 4.181], [0.271, 1.298, 5.981], [4.1, 6.696, 7.832], [5.97, 0.267, 5.779], [4.206, 1.748, 3.796], [4.966, 9.688, 8.454], [1.746, 7.897, 4.268], [7.281, 7.93, 8.068], [8.3, 1.525, 3.162], [8.639, 2.673, 1.657], [1.736, 0.143, 0.323], [7.249, 2.851, 4.325], [9.247, 3.078, 3.545], [0.865, 2.856, 7.208], [1.962, 6.985, 6.686], [6.286, 9.293, 7.337], [6.728, 2.61, 8.97], [4.994, 3.017, 9.11]], "N": [[2.68, 7.39, 5.471], [1.012, 3.48, 3.264], [8.263, 3.849, 4.345], [4.628, 6.338, 4.179], [8.882, 8.249, 3.175], [2.632, 5.366, 2.866], [4.775, 6.955, 9.047], [0.747, 4.769, 1.217], [2.696, 6.11, 0.489], [6.805, 5.722, 5.331], [6.866, 6.519, 3.093], [1.547, 4.841, 5.267], [2.67, 6.745, 7.856], [8.297, 4.712, 9.508], [8.056, 6.715, 7.923], [0.513, 6.239, 8.993], [0.563, 6.734, 6.61], [9.238, 6.118, 4.428], [7.228, 7.468, 1.201], [6.487, 4.939, 7.691], [4.766, 6.432, 6.585], [4.757, 6.38, 1.757]]}}, "structure_relaxed_by_dft": {"cubic_cell_side_angstrom": 9.701, "positions_angstrom": {"B": [[9.62, 5.274, 0.205], [4.026, 6.732, 5.416], [1.864, 1.477, 1.669], [2.049, 5.344, 1.543], [3.601, 1.876, 2.041], [9.286, 9.659, 2.904], [0.019, 1.202, 4.196], [8.052, 5.251, 4.648], [4.309, 3.097, 7.559], [8.659, 0.888, 1.409], [7.598, 5.43, 8.469], [5.671, 8.117, 8.886], [7.55, 0.288, 0.259], [4.108, 6.457, 0.536], [1.81, 3.922, 6.328], [4.169, 9.592, 3.015], [9.526, 6.651, 7.852], [1.416, 0.214, 8.327], [6.661, 1.856, 5.934], [9.072, 2.062, 7.386], [2.935, 2.019, 4.806], [7.973, 9.54, 8.272], [0.357, 1.953, 0.75], [6.558, 0.904, 8.658], [2.202, 1.617, 7.842], [5.995, 3.635, 7.76], [7.076, 8.348, 0.179], [2.491, 9.163, 3.665], [5.178, 2.791, 6.149], [9.505, 0.41, 7.681], [1.555, 2.113, 3.799], [3.192, 0.328, 8.731], [0.632, 0.293, 1.513], [5.657, 2.488, 4.342], [4.253, 3.135, 4.715], [0.532, 3.436, 1.837], [4.592, 0.158, 1.442], [5.816, 9.608, 0.307], [6.082, 6.224, 4.244], [6.894, 1.181, 4.295], [6.18, 6.647, 1.885], [1.956, 1.942, 6.209], [4.158, 2.6, 0.689], [1.81, 4.599, 3.834], [3.251, 1.034, 0.642], [6.068, 5.768, 6.564], [0.499, 5.857, 5.467], [0.578, 1.779, 8.696], [3.639, 2.03, 8.768], [3.427, 3.119, 6.119], [7.347, 2.316, 7.429], [1.95, 6.372, 9.061], [1.598, 0.245, 6.571], [1.278, 0.517, 3.119], [7.817, 7.474, 2.557], [0.019, 7.418, 4.032], [2.541, 9.024, 5.486], [3.98, 5.998, 2.964], [3.767, 0.248, 4.648], [7.823, 3.446, 0.352], [5.413, 0.391, 4.138], [0.25, 1.407, 5.953], [4.101, 6.722, 7.858], [5.971, 0.293, 5.756], [4.159, 1.757, 3.685], [4.978, 9.652, 8.457], [1.731, 7.869, 4.333], [7.339, 7.927, 8.169], [8.34, 1.511, 3.138], [8.646, 2.664, 1.66], [1.751, 0.147, 0.302], [7.242, 2.823, 4.293], [9.18, 3.11, 3.434], [0.865, 2.881, 7.192], [1.969, 6.952, 6.718], [6.299, 9.347, 7.332], [6.735, 2.642, 8.954], [4.951, 3.054, 9.074]], "N": [[2.68, 7.383, 5.501], [1.019, 3.425, 3.299], [8.218, 3.857, 4.285], [4.621, 6.328, 4.199], [8.867, 8.239, 3.18], [2.665, 5.284, 2.878], [4.78, 6.96, 9.078], [0.762, 4.742, 1.242], [2.723, 6.05, 0.505], [6.795, 5.717, 5.35], [6.886, 6.462, 3.113], [1.553, 4.855, 5.266], [2.675, 6.745, 7.892], [8.301, 4.73, 9.543], [8.075, 6.743, 7.967], [0.519, 6.284, 9.056], [0.572, 6.702, 6.642], [9.22, 6.113, 4.459], [7.249, 7.4, 1.21], [6.503, 4.981, 7.708], [4.784, 6.488, 6.613], [4.785, 6.306, 1.776]]}}, "notes_on_the_results": {"known_limit": "A later test found that the cells of amorphous B₇₈N₂₂ at 2.094 g/cm³ (a packing of 72) have partly unmixed. On average, B is 95% of the atoms in a cell's richer half and 56% in the other, where a random mix would give about 85% and 71%. The means over the cells may therefore depend on their size, and needn't be a uniform film's. "}, "run_times": ["melt and quenches on learned NEPs in LAMMPS, and an anneal on PET-MAD-S 1.6, 6 runs (100 atoms): 4,740 to 4,944 s each on 4 vCPUs (AMD EPYC).", "r²SCAN+rVV10 relaxation in VASP, 5 runs (100 atoms): 334 to 574 s each on 16 vCPUs (AMD EPYC).", "r²SCAN response to a field in VASP, with no result: 3,418 s on 16 vCPUs (AMD EPYC).", "r²SCAN+rVV10 elastic constants in VASP, 5 runs (100 atoms): 503 to 1,050 s each on 16 vCPUs (AMD EPYC, Intel Xeon).", "HSE06 levels in VASP, 4 runs (100 atoms): 46 to 73 s each on 16 vCPUs (AMD EPYC, Intel Xeon).", "r²SCAN optical spectrum in VASP, 4 runs (100 atoms): 182 to 330 s each on 16 vCPUs (AMD EPYC).", "r²SCAN response to a field in VASP, 3 runs (100 atoms): 569 to 1,330 s each on 16 vCPUs (AMD EPYC, Intel Xeon).", "r²SCAN+rVV10 force constants in VASP, with no result: 187 s on 16 vCPUs (Intel Xeon).", "r²SCAN+rVV10 force constants in VASP, 2 runs (100 atoms): 360 to 481 s each on 16 vCPUs (Intel Xeon)."]}